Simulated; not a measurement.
{"formula": "Pb3UO6", "space_group": "Pnma", "property": "effective masses", "method": {"name": "r²SCAN without spin–orbit coupling or phonons, as the bare bands' conductivity masses, averaged over each edge's carriers at 300 K", "program": "The DFT code and BoltzTraP2 26.3.1"}, "notes": ["A carrier's mass is the harmonic mean over directions.", "The distance to the next band is the least at one k-point, among the states within 0.1 eV of the edge.", "A density-of-states mass gives the effective density of states at 300 K, and can lie under the conductivity mass where a band isn't parabolic.", "In reality an actinide's 5f bands are much changed by spin–orbit coupling and by correlation, which are left out, so the figures for any edge that is made of them are only a rough guide.", "The remaining notes are on the crystal's structure and ground state.", "Where empty 5f levels set the gap, that in r²SCAN can be far narrower than a hybrid functional's, and we haven't tested it against measurement.", "With spin–orbit coupling a gap in r²SCAN is usually too narrow, so it needn't be nearer the real one than the gap without."], "caution": "Some of these results are doubtful; see the notes after them.", "values": {"electron_mass_mₑ": 12, "electron_masses_by_direction_mₑ": {"along b": 7.3, "along c": 13, "along a": 28}, "electron_density_of_states_mass_mₑ": 6.0, "effective_density_of_conduction_states_at_300_K_per_cm3": 3.7e+20, "conduction_bottom_at": "Γ", "distance_to_the_next_conduction_band_eV": 0.0, "hole_mass_mₑ": 2.0, "hole_masses_by_direction_mₑ": {"along a": 1.3, "along b": 1.9, "along c": 5.2}, "hole_density_of_states_mass_mₑ": 2.5, "effective_density_of_valence_states_at_300_K_per_cm3": 1e+20, "valence_top_at": "Γ", "distance_to_the_next_valence_band_eV": 0.0}, "structure": {"cell": {"a": 13.762, "b": 8.231, "c": 12.447}, "sites": [["Pb", "4c", 0.0028, 0.25, 0.0145], ["Pb", "4c", 0.0341, 0.25, 0.5259], ["Pb", "4c", 0.1794, 0.25, 0.7624], ["Pb", "4c", 0.3515, 0.25, 0.2314], ["Pb", "8d", 0.2315, 0.5304, 0.0059], ["U", "8d", 0.0869, 0.5022, 0.2598], ["O", "4c", 0.0391, 0.25, 0.2258], ["O", "4c", 0.2007, 0.25, 0.5851], ["O", "4c", 0.3466, 0.25, 0.415], ["O", "4c", 0.3691, 0.25, 0.7913], ["O", "8d", 0.0519, 0.0582, 0.7059], ["O", "8d", 0.0685, 0.5515, 0.0986], ["O", "8d", 0.1101, 0.0543, 0.4186], ["O", "8d", 0.2295, 0.0385, 0.2258]], "relaxed_in": "r²SCAN", "starting_structure": "a measured one from the Crystallography Open Database"}, "ground_state": {"method": "r²SCAN", "program": "dft", "energy_above_hull_meV_per_atom": 0, "magnetic_order": "none"}, "notes_on_the_results": {"notes": ["The remaining notes are on the crystal's structure and ground state.", "The ground state's band edges weren't searched for again with spin–orbit coupling, so its gap with that may be too wide."], "on_the_method": {"known_error": "We have no test on bands as narrow as its electrons', whose masses depend strongly on the functional, and whose real carriers often hop as small polarons."}}, "run_times": {"this_property": ["r²SCAN single point with band energies, 8 runs (80 atoms, 12 k-points): from 28 s (bands at 16 k-points) to 4.5 min (bands at 176 k-points) on 16 vCPUs, summing to 22 min.", "BoltzTraP2, band interpolation and Boltzmann transport (80 atoms, 16 bands, 348 irreducible k-points): 9 s on 4 vCPUs (AMD EPYC).", "Together these used 5.8 vCPU-hours."]}}